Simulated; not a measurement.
{"material": "amorphous SiO₂/largely crystalline HfO₂ with an oxide layer of 50% Dy and 50% Hg", "family": "dipole layers between amorphous silica and largely crystalline hafnia", "design": {"dopant": "Hg", "codopant": "Dy", "share": 50}, "added_cations_1e14_per_cm2": {"Dy": 3.63, "Hg": 3.63}, "method": "Learned potentials made this structure. NEP89 quenched the two films, and PET-MAD relaxed them, and then, with every mass set to 25 u, melted the middle of the stack at 5000 K, held it at 3200 K for 4.5 ps, cooled it to 1400 K in 9 ps and then to 100 K, and relaxed it. r²SCAN in our DFT code at 500 eV (PAW, Γ point, dipole correction) then relaxed it for up to 12 steps, towards 0.12 eV/Å. Atoms tagged 0 stayed where the potentials put them, and those tagged 2 moved as one body. The undoped stacks' and crystalline oxides' values were calculated beforehand in our DFT code, with the same PAW files. A threshold shift is the vacuum step of a blank, which is the same stack with a layer of HfO₂, less this stack's. The learned potential is poor for open 4f shells, so it melted Y in place of Dy, and only the DFT relaxation tells the two apart. There Dy is trivalent, with its 4f electrons held in the core, so their levels are left out of the gap.", "check_against_measurements": "This method missed its check: for six elements, differences between mean shifts were 0.32 V off, where 0.25 was allowed and predicting no change gives 0.44. That supports a large change's direction, and not its size. The other quantities are unchecked. Measured with Dy alone, in other stacks: about −0.25 V from a 1 nm cap, of which an unknown share reached the interface (Van Elshocht et al., Journal of Vacuum Science and Technology B 27, 209, 2009). No measured shift was compared for Hg.", "limits": "There is no silicon channel, gate metal or fixed charge, and the layer was put at the interface by hand. The potentials have no explicit long-range electrostatics. PET-MAD's energies favour large dipoles more than r²SCAN's do, so it probably exaggerates differences between layers. The slab's free faces can set its gap. The melt's height is fixed by an assumed volume for each oxide, which the added thickness mostly repeats.", "note": "This is one small glass. Its step scatters from glass to glass by 0.6 to 1.2 V, depending on the layer, so only the mean of many is a prediction. A state's shares are as our DFT code divides it among the atoms, and another division would give other shares.", "caution": "Some of these results are doubtful; see the notes after them.", "zero_of_the_shifts": "The blank only adds HfO₂ to HfO₂, which should shift nothing, yet its vacuum step lies 0.26 ± 0.05 V from that of the stack with no layer, for an unknown cause. So the zero of these shifts is unsure by about that much, and those from the blank were mostly more negative than the measured ones.", "left_out_of_the_mean_because": "the gap was under 0.2 eV", "r2SCAN": {"vacuum_step_hafnia_less_silica_eV": -1.424, "slab_gap_eV": 0.053, "highest_filled_state_shares": {"Si": 0.01, "O": 0.88, "Hf": 0.01, "Hg": 0.08, "Dy": 0.01}, "lowest_empty_state_shares": {"Si": 0.02, "O": 0.82, "Hf": 0.01, "Hg": 0.14, "Dy": 0.01}, "threshold_shift_V": -0.203, "largest_force_left_eV_per_angstrom": 0.07, "dopants": {"Dy": {"effective_coordination_number": 5.8, "oxygen_bond_angstrom": 2.295, "share_of_its_oxygens_on_Si": 0.39, "share_of_its_oxygens_on_Hf": 0.7}, "Hg": {"effective_coordination_number": 2.39, "oxygen_bond_angstrom": 2.131, "share_of_its_oxygens_on_Si": 0.78, "share_of_its_oxygens_on_Hf": 0.22}}, "Si_O_Si_bridges": 43, "oxygens_on_one_Si": 11, "O_O_bonds": 0}, "structure_from_the_learned_potentials": {"cell_angstrom": [10.5, 10.5, 29.0], "elements": "Si Si O O Si O O Si O Si Si Si O O O O Si Si O O O O Si O O O O O Si O Si O O O O O Si O Si O Si O O O O O O O O O Si O Si Si Si Si O Si O O O O O Si Si O O O O O O Si O O O O O O Hf O O O O O Hf O O Hf O Hf O O Hf O O O Hf Hf O Hf Hf O O Hf O O O O Hf Hf O Hf Hf Hf O O O O Hf O O O O O O O Hf O Hf Hf O O Hf O O O O Hf Hf Hf O Hf O O O Hg Dy O Dy Dy O O O O Hg O Dy Hg O O Hg O", "tags": "100111101110010111010010101001011010100111000111111010001110000100111010112212212112222221111121121222211212222121211112221111112122212121211122111111111111111111", "positions_angstrom": [[6.911, 0.523, 14.815], [10.06, 7.42, 6.197], [2.42, 7.739, 7.336], [3.768, 7.767, 9.491], [1.851, 0.292, 15.526], [0.66, 3.495, 9.336], [7.322, 7.221, 11.534], [6.4, 3.985, 6.744], [5.245, 10.026, 10.244], [9.228, 3.935, 12.932], [6.523, 2.316, 12.295], [7.18, 6.887, 5.891], [9.618, 8.591, 7.249], [2.731, 0.262, 10.528], [2.889, 2.609, 8.26], [0.844, 9.208, 9.73], [10.264, 2.688, 10.427], [7.899, 4.304, 9.489], [6.654, 5.325, 5.801], [8.73, 2.94, 9.845], [2.307, 5.9, 5.54], [6.117, 7.909, 5.16], [5.087, 4.57, 11.007], [0.992, 3.598, 6.734], [4.039, 4.078, 9.918], [8.722, 7.001, 5.331], [9.848, 7.572, 11.104], [6.251, 1.048, 8.308], [8.091, 9.01, 7.614], [6.213, 0.917, 16.265], [3.432, 8.661, 8.186], [7.862, 3.192, 12.465], [0.84, 9.257, 12.428], [0.709, 1.144, 8.181], [5.283, 3.416, 12.143], [4.889, 4.062, 7.313], [8.716, 6.464, 11.3], [2.571, 5.163, 8.014], [4.986, 8.916, 5.785], [1.906, 7.148, 11.182], [1.545, 0.138, 9.311], [1.07, 1.32, 14.508], [0.806, 8.001, 5.293], [0.138, 6.085, 6.958], [6.625, 2.439, 6.162], [3.938, 8.617, 11.906], [4.101, 0.658, 12.612], [9.059, 5.524, 12.6], [6.526, 4.606, 10.303], [8.797, 5.573, 9.925], [3.504, 7.326, 11.01], [2.778, 10.134, 8.178], [0.749, 8.332, 11.106], [1.266, 2.675, 8.069], [3.678, 4.028, 8.38], [6.469, 0.862, 6.683], [4.42, 6.016, 11.457], [4.059, 10.184, 11.361], [6.293, 1.706, 13.81], [7.447, 4.266, 7.943], [7.717, 10.283, 6.627], [4.834, 8.659, 7.392], [3.55, 8.438, 5.099], [6.577, 0.251, 9.699], [1.484, 5.181, 6.788], [7.299, 7.582, 7.377], [3.544, 7.585, 16.85], [7.702, 9.641, 9.135], [6.803, 1.297, 11.005], [5.354, 0.035, 5.758], [0.411, 1.194, 10.581], [2.321, 7.546, 5.721], [0.043, 2.713, 18.039], [6.32, 9.592, 14.406], [3.666, 4.317, 23.85], [6.111, 7.812, 23.898], [7.767, 0.886, 20.194], [6.431, 6.06, 22.086], [7.548, 0.812, 22.366], [2.729, 5.69, 18.27], [3.71, 6.056, 21.89], [10.285, 0.717, 19.708], [5.1, 7.847, 19.979], [8.965, 9.559, 21.889], [7.548, 4.311, 22.372], [8.919, 7.812, 23.847], [3.665, 0.812, 23.841], [2.3, 7.809, 22.368], [6.106, 0.807, 23.891], [1.292, 4.3, 18.669], [5.232, 9.58, 18.09], [2.561, 4.266, 20.316], [9.053, 9.558, 19.803], [0.163, 5.879, 18.079], [8.913, 0.814, 23.842], [7.812, 9.598, 18.237], [4.624, 5.975, 16.209], [10.213, 6.059, 23.475], [7.856, 2.528, 18.106], [2.3, 4.311, 22.372], [4.964, 9.557, 23.469], [6.43, 2.562, 22.083], [1.185, 9.56, 22.088], [6.553, 4.314, 18.395], [6.099, 4.425, 16.409], [6.11, 4.307, 23.901], [5.34, 6.059, 18.253], [8.958, 2.565, 21.889], [4.962, 6.058, 23.477], [2.296, 0.812, 22.37], [3.709, 2.568, 21.891], [9.31, 6.157, 19.632], [7.551, 7.809, 22.371], [4.001, 2.568, 19.791], [1.18, 6.059, 22.08], [8.499, 0.646, 14.978], [7.814, 4.212, 20.175], [10.272, 8.06, 19.356], [9.115, 2.61, 19.694], [8.917, 4.317, 23.847], [3.712, 9.557, 21.885], [1.179, 2.56, 22.08], [2.407, 9.722, 18.367], [7.842, 6.073, 18.325], [5.118, 4.281, 19.958], [3.52, 4.44, 15.75], [1.403, 0.977, 18.564], [7.847, 7.837, 20.25], [10.212, 9.559, 23.477], [3.969, 6.052, 19.803], [0.861, 7.807, 23.897], [0.856, 0.812, 23.899], [4.962, 2.56, 23.476], [5.269, 2.542, 18.115], [0.86, 4.308, 23.898], [10.332, 4.321, 20.072], [3.669, 7.81, 23.84], [3.896, 9.535, 19.728], [10.21, 2.56, 23.474], [6.522, 7.831, 18.485], [2.578, 0.876, 20.297], [6.471, 0.794, 18.386], [6.436, 9.558, 22.078], [8.959, 6.062, 21.889], [3.347, 0.826, 15.902], [10.302, 8.631, 14.174], [9.81, 2.079, 15.821], [4.72, 7.079, 14.53], [4.449, 9.162, 15.669], [4.687, 2.684, 15.872], [0.714, 0.446, 16.736], [2.594, 2.608, 18.305], [10.379, 3.348, 11.912], [2.048, 9.242, 15.166], [8.158, 8.046, 15.466], [6.354, 7.674, 16.485], [1.656, 7.626, 17.975], [6.128, 7.194, 13.125], [2.588, 7.732, 20.157], [9.567, 3.665, 14.457], [1.737, 1.021, 12.503], [5.077, 0.789, 19.926]]}, "structure_after_r2SCAN": {"cell_angstrom": [10.5, 10.5, 29.0], "elements": "Si Si O O Si O O Si O Si Si Si O O O O Si Si O O O O Si O O O O O Si O Si O O O O O Si O Si O Si O O O O O O O O O Si O Si Si Si Si O Si O O O O O Si Si O O O O O O Si O O O O O O Hf O O O O O Hf O O Hf O Hf O O Hf O O O Hf Hf O Hf Hf O O Hf O O O O Hf Hf O Hf Hf Hf O O O O Hf O O O O O O O Hf O Hf Hf O O Hf O O O O Hf Hf Hf O Hf O O O Hg Dy O Dy Dy O O O O Hg O Dy Hg O O Hg O", "tags": "100111101110010111010010101001011010100111000111111010001110000100111010112212212112222221111121121222211212222121211112221111112122212121211122111111111111111111", "positions_angstrom": [[7.119, 0.402, 14.6], [10.06, 7.42, 6.197], [2.42, 7.739, 7.336], [3.78, 7.791, 9.497], [2.132, 0.284, 15.293], [0.669, 3.482, 9.343], [7.411, 7.17, 11.397], [6.4, 3.985, 6.744], [5.302, 10.009, 10.229], [9.304, 3.919, 12.935], [6.6, 2.328, 12.25], [7.18, 6.887, 5.891], [9.618, 8.591, 7.249], [2.774, 0.262, 10.515], [2.889, 2.609, 8.26], [0.899, 9.175, 9.694], [10.262, 2.666, 10.406], [7.93, 4.273, 9.47], [6.654, 5.325, 5.801], [8.735, 2.885, 9.82], [2.307, 5.9, 5.54], [6.117, 7.909, 5.16], [5.13, 4.548, 10.991], [0.992, 3.598, 6.734], [4.08, 4.048, 9.91], [8.722, 7.001, 5.331], [9.908, 7.547, 11.061], [6.251, 1.048, 8.308], [8.091, 9.01, 7.614], [6.435, 0.684, 16.074], [3.432, 8.661, 8.186], [7.909, 3.222, 12.477], [0.908, 9.267, 12.357], [0.709, 1.144, 8.181], [5.329, 3.387, 12.124], [4.889, 4.062, 7.313], [8.817, 6.407, 11.241], [2.571, 5.163, 8.014], [4.986, 8.916, 5.785], [1.948, 7.112, 11.181], [1.518, 0.128, 9.276], [1.341, 1.348, 14.305], [0.806, 8.001, 5.293], [0.138, 6.085, 6.958], [6.625, 2.439, 6.162], [3.979, 8.589, 11.897], [4.126, 0.632, 12.57], [9.146, 5.507, 12.571], [6.583, 4.588, 10.319], [8.897, 5.493, 9.892], [3.541, 7.293, 11.003], [2.778, 10.134, 8.178], [0.802, 8.3, 11.072], [1.266, 2.675, 8.069], [3.678, 4.028, 8.38], [6.469, 0.862, 6.683], [4.466, 5.996, 11.429], [4.135, 10.117, 11.33], [6.366, 1.64, 13.729], [7.447, 4.266, 7.943], [7.717, 10.283, 6.627], [4.834, 8.659, 7.392], [3.55, 8.438, 5.099], [6.628, 0.258, 9.68], [1.484, 5.181, 6.788], [7.299, 7.582, 7.377], [3.812, 7.538, 16.641], [7.74, 9.646, 9.136], [6.86, 1.297, 10.979], [5.354, 0.035, 5.758], [0.439, 1.159, 10.531], [2.321, 7.546, 5.721], [0.426, 2.59, 17.824], [6.495, 9.51, 14.118], [4.025, 4.177, 23.603], [6.47, 7.671, 23.65], [8.125, 0.762, 19.924], [6.79, 5.919, 21.838], [7.907, 0.672, 22.118], [3.141, 5.533, 17.957], [4.069, 5.916, 21.642], [10.638, 0.562, 19.418], [5.446, 7.716, 19.753], [9.324, 9.419, 21.641], [7.908, 4.17, 22.124], [9.278, 7.672, 23.599], [4.024, 0.672, 23.593], [2.658, 7.668, 22.12], [6.465, 0.667, 23.643], [1.662, 4.164, 18.441], [5.564, 9.433, 17.872], [2.935, 4.157, 20.058], [9.407, 9.414, 19.569], [0.52, 5.738, 17.883], [9.272, 0.674, 23.595], [8.159, 9.448, 17.991], [4.807, 5.836, 16.075], [10.572, 5.919, 23.227], [8.282, 2.346, 17.756], [2.659, 4.171, 22.124], [5.323, 9.417, 23.222], [6.789, 2.422, 21.836], [1.544, 9.42, 21.84], [6.901, 4.202, 18.152], [6.336, 4.32, 16.18], [6.469, 4.166, 23.654], [5.693, 5.947, 18.03], [9.317, 2.425, 21.642], [5.321, 5.918, 23.23], [2.655, 0.671, 22.122], [4.068, 2.427, 21.644], [9.637, 5.993, 19.405], [7.91, 7.669, 22.124], [4.371, 2.435, 19.563], [1.54, 5.919, 21.833], [8.694, 0.615, 14.709], [8.18, 4.067, 19.87], [10.612, 7.908, 19.164], [9.489, 2.464, 19.448], [9.276, 4.177, 23.6], [4.072, 9.417, 21.638], [1.538, 2.42, 21.833], [2.743, 9.594, 18.103], [8.197, 5.946, 18.044], [5.491, 4.155, 19.709], [3.77, 4.305, 15.456], [1.776, 0.854, 18.309], [8.181, 7.684, 19.986], [10.571, 9.419, 23.229], [4.325, 5.908, 19.577], [1.22, 7.667, 23.65], [1.214, 0.671, 23.651], [5.32, 2.42, 23.229], [5.671, 2.408, 17.899], [1.219, 4.167, 23.65], [10.696, 4.166, 19.845], [4.028, 7.67, 23.592], [4.228, 9.407, 19.498], [10.57, 2.42, 23.227], [6.864, 7.696, 18.271], [2.931, 0.745, 20.029], [6.832, 0.645, 18.184], [6.794, 9.418, 21.83], [9.318, 5.922, 21.641], [3.6, 0.778, 15.764], [10.786, 8.473, 14.313], [9.932, 2.006, 15.765], [4.908, 6.986, 14.403], [4.769, 9.159, 15.615], [5.001, 2.566, 15.695], [0.984, 0.354, 16.475], [2.982, 2.491, 18.058], [10.408, 3.285, 11.895], [2.377, 9.264, 14.819], [8.507, 7.814, 15.302], [6.641, 7.555, 16.22], [1.958, 7.482, 17.841], [6.316, 7.138, 13.03], [2.934, 7.575, 19.885], [9.686, 3.646, 14.45], [1.82, 0.966, 12.345], [5.434, 0.646, 19.694]]}, "notes_on_the_results": {"known_limit": "Where our DFT code holds a lanthanide's 4f shell in the core, it uses pslibrary's PAW files with an added f projector. That projector was set by agreement with VASP, so a repeat in VASP isn't wholly independent. "}, "run_times": ["melt and quench of 2 cells with the learned potential PET-MAD, 64 runs (162 atoms): 2,277 to 5,205 s each on 4 vCPUs (AMD EPYC, Intel Xeon).", "r²SCAN relaxation in our DFT code, 122 runs (162 atoms): 187 to 1,549 s each on 16 vCPUs (AMD EPYC, Intel Xeon).", "HSE06 single point in our DFT code, 3 runs (162 atoms): 560 to 1,473 s each on 16 vCPUs (AMD EPYC, Intel Xeon)."]}